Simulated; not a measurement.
{"material": "amorphous SiO₂/largely crystalline HfO₂ with an oxide layer of 50% Ge and 50% Lu, at 10.9×10¹⁴ cations/cm²", "family": "thinner and thicker dipole layers between amorphous silica and largely crystalline hafnia", "design": {"dopant": "Ge", "codopant": "Lu", "share": 50, "cations": 12}, "added_cations_1e14_per_cm2": {"Ge": 5.44, "Lu": 5.44}, "method": "Learned potentials made this structure. NEP89 quenched the two films, and PET-MAD relaxed them, and then, with every mass set to 25 u, melted the middle of the stack at 5000 K, held it at 3200 K for 4.5 ps, cooled it to 1400 K in 9 ps and then to 100 K, and relaxed it. r²SCAN at 500 eV (PAW, Γ point, dipole correction) then relaxed it for up to 12 steps, towards 0.12 eV/Å. Atoms tagged 0 stayed where the potentials put them, and those tagged 2 moved as one body. The undoped stacks' and crystalline oxides' values were calculated beforehand in the DFT code, with the same PAW files. A threshold shift is the vacuum step of a blank, which is the same stack with a layer of HfO₂, less this stack's. The blank's layer has as many cations as this one. What HSE06 adds to the blank is taken from a blank with eight. No cell was tested for whether bonds still join the silica to the hafnia.", "check_against_measurements": "At this dose the method failed its check. With La, Al and Y, mean shifts from the blank were 0.37 V off, where predicting no shift gives 0.29, though the three came out in the measured order. From the stack with no layer, which wasn't the check's zero, they were 0.20 V off. The measured values were interpolated or scaled from other doses, and the other elements and quantities are unchecked at this one. No measured shift was compared for Ge. No measured shift was compared for Lu.", "limits": "There is no silicon channel, gate metal or fixed charge, and the layer was put at the interface by hand. The potentials have no explicit long-range electrostatics. PET-MAD's energies favour large dipoles more than r²SCAN's do, so it probably exaggerates differences between layers. The slab's free faces can set its gap. The melt's height is fixed by an assumed volume for each oxide, which the added thickness mostly repeats.", "note": "This is one small glass. Its step scatters from glass to glass by 0.6 to 1.2 V, depending on the layer, so only the mean of many is a prediction. A state's shares are as the DFT code divides it among the atoms, and another division would give other shares.", "zero_of_the_shifts": "The blank only adds HfO₂ to HfO₂, which should shift nothing, yet its vacuum step lies 0.41 ± 0.05 V from that of the stack with no layer, for an unknown cause. So the zero of these shifts is unsure by about that much, and those from the blank were mostly more negative than the measured ones. This layer's mean shift is negative from the blank and positive from the stack with no layer, so the calculation doesn't show which way it moves a threshold.", "threshold_shift_of_all_cells_V": {"mean": -0.181, "standard_error": 0.082, "cells": 127, "mean_from_the_stack_with_no_layer": 0.219}, "r2SCAN": {"vacuum_step_hafnia_less_silica_eV": -0.979, "slab_gap_eV": 3.755, "highest_filled_state_shares": {"O": 0.93, "Si": 0.0, "Hf": 0.0, "Lu": 0.03, "Ge": 0.03}, "lowest_empty_state_shares": {"O": 0.59, "Si": 0.02, "Hf": 0.07, "Lu": 0.09, "Ge": 0.22}, "threshold_shift_V": -0.078, "largest_force_left_eV_per_angstrom": 0.244, "dopants": {"Ge": {"effective_coordination_number": 4.38, "oxygen_bond_angstrom": 1.795, "share_of_its_oxygens_on_Si": 0.09, "share_of_its_oxygens_on_Hf": 0.52}, "Lu": {"effective_coordination_number": 4.9, "oxygen_bond_angstrom": 2.204, "share_of_its_oxygens_on_Si": 0.37, "share_of_its_oxygens_on_Hf": 0.44}}, "Si_O_Si_bridges": 43, "oxygens_on_one_Si": 10, "O_O_bonds": 0}, "structure_from_the_learned_potentials": {"cell_angstrom": [10.5, 10.5, 30.0], "elements": "O Si O O Si O O O Si O O O Si Si O O Si O O Si Si Si O O O O O O O Si Si O O Si O Si Si O Si O O O O O O O Si O O Si O Si O Si O Si O O O Si O O O Si O O Si Si O O O O O O Hf O O Hf O Hf O Hf O O Hf O O O O O O Hf O O Hf Hf O O Hf O Hf O O O O O O Hf Hf Hf O Hf O Hf Hf O Hf O O O O Hf O O O Hf Hf O O Hf O O O Hf O O Hf O O O Hf O O O O O O O Lu O Ge Lu O O Lu Ge O Ge O O O Lu O Ge O O O Ge O Lu Lu O O O O Ge O", "tags": "111010011110011110000000011011011100110100001000111110100110100100001011222122221211212122112121111122112111112221121122112212211222121112221221111111111111111111111111111111111", "positions_angstrom": [[0.893, 8.334, 12.229], [9.977, 9.14, 12.069], [5.961, 6.132, 9.096], [5.727, 4.44, 7.296], [2.355, 8.175, 11.539], [9.86, 3.636, 5.896], [4.069, 10.345, 7.635], [7.444, 7.742, 10.264], [0.51, 1.488, 11.988], [6.717, 3.708, 9.524], [5.868, 7.498, 12.344], [3.89, 1.062, 5.293], [5.192, 7.603, 6.081], [6.026, 0.878, 10.886], [0.958, 5.201, 10.193], [3.285, 5.723, 9.081], [1.727, 6.198, 9.246], [2.062, 2.992, 5.645], [9.553, 6.292, 6.054], [6.739, 4.906, 8.454], [4.602, 10.347, 6.09], [10.162, 10.208, 6.522], [0.714, 2.523, 7.833], [4.682, 3.587, 5.208], [3.867, 2.398, 7.551], [9.019, 8.329, 13.104], [2.152, 1.408, 12.359], [0.279, 1.008, 5.725], [8.881, 2.249, 9.112], [8.475, 8.601, 9.366], [3.622, 2.554, 5.932], [1.989, 7.626, 10.059], [4.713, 1.211, 11.806], [6.06, 8.234, 10.926], [6.201, 0.14, 6.257], [4.479, 6.776, 8.924], [4.74, 6.801, 13.257], [0.471, 1.527, 10.362], [4.22, 1.172, 8.577], [3.1, 1.127, 9.773], [7.399, 4.626, 5.32], [4.439, 8.884, 5.383], [8.222, 4.952, 7.767], [5.248, 6.187, 5.286], [5.642, 1.15, 9.325], [1.017, 6.368, 7.762], [5.783, 4.693, 5.704], [9.318, 7.638, 8.39], [8.274, 1.705, 15.385], [3.886, 9.954, 16.237], [3.06, 9.622, 11.491], [3.25, 0.711, 11.334], [10.258, 0.172, 12.536], [8.778, 4.847, 6.221], [6.293, 9.815, 11.153], [7.301, 9.563, 6.76], [8.658, 9.953, 5.981], [0.016, 2.789, 12.793], [3.191, 7.248, 12.672], [10.303, 7.266, 7.146], [7.311, 1.779, 11.206], [10.142, 0.188, 8.076], [4.367, 7.405, 7.451], [7.945, 2.964, 10.25], [7.586, 9.566, 8.363], [0.325, 8.695, 6.492], [10.347, 1.604, 8.844], [0.586, 2.57, 6.217], [8.678, 4.063, 11.112], [6.732, 8.081, 6.358], [9.451, 9.239, 10.525], [4.687, 7.944, 10.069], [8.613, 9.499, 22.777], [5.114, 6.776, 22.976], [1.614, 8.251, 24.362], [1.624, 5.538, 19.106], [3.356, 1.855, 24.786], [10.36, 0.414, 23.256], [5.107, 4.247, 22.78], [10.36, 5.663, 23.263], [6.732, 5.391, 20.952], [5.116, 8.25, 24.367], [3.368, 5.298, 21.198], [1.274, 2.911, 18.642], [6.862, 0.412, 23.263], [5.163, 8.141, 18.79], [6.859, 1.852, 24.791], [3.341, 2.91, 20.381], [10.364, 9.546, 24.729], [1.612, 6.776, 22.974], [8.372, 6.759, 15.42], [8.638, 3.873, 20.617], [1.61, 1.527, 22.97], [6.658, 2.824, 20.872], [8.608, 2.999, 24.367], [1.626, 9.419, 20.658], [3.318, 0.051, 21.229], [7.014, 0.197, 20.824], [5.006, 4.128, 20.66], [10.027, 6.995, 17.575], [1.608, 2.998, 24.363], [6.867, 9.546, 24.74], [9.421, 9.93, 19.042], [0.453, 8.116, 15.217], [3.363, 7.106, 24.786], [7.138, 6.506, 17.543], [4.715, 5.573, 18.838], [3.162, 7.236, 18.559], [10.357, 1.35, 19.324], [10.391, 6.735, 19.622], [10.36, 1.852, 24.787], [3.361, 5.663, 23.261], [8.612, 6.777, 22.975], [3.248, 1.698, 18.736], [1.639, 4.122, 20.616], [8.61, 1.529, 22.974], [1.414, 4.322, 17.065], [3.298, 8.165, 20.406], [3.366, 9.549, 24.738], [10.365, 7.104, 24.79], [10.445, 2.907, 20.793], [8.632, 9.204, 20.716], [5.119, 9.497, 22.781], [5.112, 1.525, 22.977], [10.476, 8.155, 21.057], [8.614, 8.25, 24.364], [6.861, 5.662, 23.264], [10.361, 5.368, 21.145], [1.309, 8.184, 18.867], [3.361, 0.413, 23.26], [6.851, 4.295, 24.741], [1.618, 9.498, 22.777], [1.76, 0.381, 19.143], [5.108, 3.0, 24.366], [8.903, 5.07, 18.976], [10.401, 0.237, 21.14], [4.985, 9.482, 20.556], [8.602, 4.249, 22.783], [6.865, 7.102, 24.792], [1.608, 4.247, 22.78], [6.602, 6.86, 19.525], [10.353, 4.294, 24.737], [3.356, 4.298, 24.738], [3.349, 3.479, 17.398], [8.496, 2.231, 19.389], [3.416, 0.915, 16.824], [2.459, 6.086, 16.681], [3.152, 8.653, 17.006], [10.393, 4.718, 11.841], [4.784, 7.402, 14.753], [6.74, 1.528, 19.525], [6.642, 8.082, 16.058], [7.379, 4.055, 14.119], [1.358, 3.154, 15.475], [2.852, 1.792, 14.822], [4.889, 4.299, 17.547], [10.083, 0.91, 17.233], [5.696, 4.064, 14.427], [4.868, 5.202, 13.306], [8.374, 9.415, 16.376], [5.604, 3.194, 18.712], [2.558, 7.671, 15.141], [9.764, 4.527, 16.497], [8.339, 0.678, 16.751], [5.595, 4.833, 16.08], [6.61, 8.262, 20.959], [7.02, 0.82, 17.897], [8.771, 5.848, 17.176], [5.443, 9.754, 16.149], [10.394, 9.122, 17.243], [9.26, 3.347, 14.708], [8.492, 7.513, 19.62], [4.608, 2.726, 14.488], [3.02, 9.953, 14.836], [4.968, 0.734, 19.394], [9.687, 7.225, 14.354], [10.26, 5.734, 13.655]]}, "structure_after_r2SCAN": {"cell_angstrom": [10.5, 10.5, 30.0], "elements": "O Si O O Si O O O Si O O O Si Si O O Si O O Si Si Si O O O O O O O Si Si O O Si O Si Si O Si O O O O O O O Si O O Si O Si O Si O Si O O O Si O O O Si O O Si Si O O O O O O Hf O O Hf O Hf O Hf O O Hf O O O O O O Hf O O Hf Hf O O Hf O Hf O O O O O O Hf Hf Hf O Hf O Hf Hf O Hf O O O O Hf O O O Hf Hf O O Hf O O O Hf O O Hf O O O Hf O O O O O O O Lu O Ge Lu O O Lu Ge O Ge O O O Lu O Ge O O O Ge O Lu Lu O O O O Ge O", "tags": "111010011110011110000000011011011100110100001000111110100110100100001011222122221211212122112121111122112111112221121122112212211222121112221221111111111111111111111111111111111", "positions_angstrom": [[0.852, 8.457, 12.106], [9.917, 9.226, 11.942], [5.957, 6.129, 9.094], [5.727, 4.44, 7.296], [2.274, 8.277, 11.339], [9.86, 3.636, 5.896], [4.069, 10.345, 7.635], [7.437, 7.762, 10.279], [0.459, 1.511, 11.928], [6.702, 3.692, 9.499], [5.743, 7.57, 12.368], [3.89, 1.062, 5.293], [5.192, 7.603, 6.081], [6.03, 0.912, 10.887], [0.928, 5.35, 10.276], [3.26, 5.765, 9.14], [1.702, 6.261, 9.243], [2.062, 2.992, 5.645], [9.553, 6.292, 6.054], [6.739, 4.906, 8.454], [4.602, 10.347, 6.09], [10.162, 10.208, 6.522], [0.714, 2.523, 7.833], [4.682, 3.587, 5.208], [3.867, 2.398, 7.551], [8.856, 8.354, 12.794], [2.091, 1.461, 12.307], [0.279, 1.008, 5.725], [8.903, 2.28, 9.142], [8.458, 8.603, 9.346], [3.622, 2.554, 5.932], [1.904, 7.788, 9.85], [4.704, 1.244, 11.783], [6.048, 8.276, 10.933], [6.201, 0.14, 6.257], [4.479, 6.776, 8.924], [4.491, 6.725, 13.006], [0.503, 1.47, 10.318], [4.22, 1.172, 8.577], [3.094, 1.194, 9.754], [7.399, 4.626, 5.32], [4.439, 8.884, 5.383], [8.222, 4.952, 7.767], [5.248, 6.187, 5.286], [5.645, 1.143, 9.317], [1.017, 6.368, 7.762], [5.783, 4.693, 5.704], [9.318, 7.638, 8.39], [7.366, 1.519, 14.837], [3.412, 9.88, 15.965], [3.043, 9.679, 11.398], [3.234, 0.776, 11.315], [10.172, 0.225, 12.509], [8.778, 4.847, 6.221], [6.308, 9.849, 11.164], [7.301, 9.563, 6.76], [8.658, 9.953, 5.981], [-0.143, 2.792, 12.66], [3.033, 7.165, 12.295], [10.303, 7.266, 7.146], [7.319, 1.82, 11.202], [10.142, 0.188, 8.076], [4.367, 7.405, 7.451], [7.952, 3.018, 10.259], [7.586, 9.566, 8.363], [0.325, 8.695, 6.492], [10.347, 1.604, 8.844], [0.586, 2.57, 6.217], [8.643, 4.2, 11.055], [6.732, 8.081, 6.358], [9.443, 9.353, 10.402], [4.702, 7.976, 10.035], [7.897, 9.761, 22.224], [4.398, 7.038, 22.423], [0.898, 8.512, 23.809], [0.907, 5.614, 18.582], [2.64, 2.116, 24.233], [9.644, 0.676, 22.703], [4.391, 4.508, 22.226], [9.644, 5.924, 22.71], [6.066, 5.624, 20.426], [4.4, 8.511, 23.813], [2.678, 5.558, 20.606], [0.7, 2.975, 18.234], [6.146, 0.674, 22.71], [4.429, 8.174, 18.46], [6.143, 2.114, 24.238], [2.702, 3.114, 19.897], [9.648, 9.807, 24.176], [0.896, 7.037, 22.421], [8.019, 6.716, 14.866], [7.899, 4.082, 20.128], [0.894, 1.788, 22.417], [5.998, 3.037, 20.478], [7.892, 3.26, 23.814], [0.866, 9.57, 20.129], [2.505, 0.399, 20.534], [6.373, 0.439, 20.388], [4.355, 4.317, 20.137], [9.442, 7.117, 17.048], [0.892, 3.26, 23.81], [6.151, 9.807, 24.186], [8.699, 10.208, 18.497], [0.049, 8.476, 14.969], [2.647, 7.368, 24.233], [6.566, 6.722, 16.927], [4.108, 5.601, 18.279], [2.525, 7.259, 18.218], [9.613, 1.594, 18.794], [9.67, 6.905, 19.108], [9.644, 2.113, 24.234], [2.645, 5.925, 22.708], [7.896, 7.038, 22.422], [2.512, 1.612, 18.52], [0.961, 4.273, 20.112], [7.894, 1.791, 22.42], [0.86, 4.388, 16.644], [2.578, 8.395, 20.009], [2.65, 9.81, 24.184], [9.649, 7.365, 24.237], [9.72, 3.124, 20.263], [7.928, 9.444, 20.175], [4.403, 9.758, 22.228], [4.396, 1.787, 22.424], [9.729, 8.355, 20.551], [7.898, 8.511, 23.81], [6.145, 5.923, 22.711], [9.65, 5.568, 20.618], [0.654, 8.247, 18.44], [2.645, 0.674, 22.707], [6.135, 4.556, 24.187], [0.902, 9.759, 22.223], [0.888, 0.371, 18.474], [4.392, 3.262, 23.812], [8.112, 5.301, 18.478], [9.694, 0.47, 20.596], [4.316, 9.587, 20.072], [7.886, 4.51, 22.229], [6.149, 7.364, 24.238], [0.892, 4.509, 22.227], [6.024, 7.016, 18.939], [9.637, 4.556, 24.183], [2.64, 4.559, 24.184], [2.817, 3.415, 16.855], [7.766, 2.464, 18.87], [2.956, 0.812, 16.645], [1.92, 6.079, 16.233], [2.585, 8.602, 16.639], [10.354, 4.805, 11.912], [4.295, 7.277, 14.5], [6.052, 1.733, 19.052], [6.238, 8.119, 15.314], [7.215, 3.982, 13.845], [0.786, 3.069, 15.165], [2.546, 1.875, 14.742], [4.336, 4.27, 17.052], [9.29, 1.25, 16.646], [5.515, 3.966, 14.085], [4.746, 5.148, 12.94], [7.877, 9.436, 15.934], [5.084, 3.294, 18.308], [2.041, 7.628, 14.708], [9.236, 4.537, 16.154], [7.566, 0.652, 16.307], [5.334, 4.711, 15.729], [5.994, 8.462, 20.404], [6.327, 0.878, 17.492], [8.197, 5.942, 16.648], [4.968, 9.635, 15.895], [9.902, 9.356, 16.871], [8.908, 2.906, 14.637], [7.846, 7.796, 19.004], [4.306, 2.733, 14.183], [2.646, 10.003, 14.527], [4.357, 0.853, 19.001], [9.467, 7.362, 14.14], [10.582, 6.113, 13.606]]}, "run_times": ["melt and quench of 2 cells with the learned potential PET-MAD, 64 runs (177 atoms): 4,263 to 6,006 s each on 4 vCPUs (AMD EPYC).", "r²SCAN relaxation, 127 runs (177 atoms): 154 to 1,325 s each on 16 vCPUs (AMD EPYC, Intel Xeon).", "HSE06 single point, 4 runs (177 atoms): 616 to 988 s each on 16 vCPUs (AMD EPYC, Intel Xeon).", "r²SCAN relaxation (177 atoms): 655 s on 16 vCPUs (Intel Xeon)."]}